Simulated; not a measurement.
{"material": "amorphous Co₇₅P₂₅", "nominal_atomic_percent": {"Co": 75.0, "P": 25.0}, "how_its_cells_were_made": "The learned potential PET-OMat-S 1.0 cooled 4 melts of about 100 atoms (starting temperature 1600 to 1700 K) at 17 to 18 K/ps, with its pressure corrected to DFT's, to 45% of their starting temperature, and then to 300 K in a few ps. VASP, in r²SCAN at one k-point, with collinear spin from a ferromagnetic start, then relaxed each glass's atoms and volume at 0 K. So fast a quench leaves more disorder than a real glass has, and the composition may really crystallise or unmix.", "cell": "Number 4 of 4. One cell's values scatter about the glass's.", "atoms_in_the_cell": {"Co": 75, "P": 25}, "structure": {"method": "A learned potential's quench, relaxed in r²SCAN by VASP.", "cubic_cell_side_angstrom": 10.283, "positions_angstrom": {"Co": [[0.76, 7.71, 3.67], [6.38, 8.65, 9.55], [5.44, 6.79, 5.02], [8.6, 9.09, 8.29], [1.38, 5.38, 0.47], [1.65, 1.75, 5.55], [6.94, 9.08, 4.39], [7.66, 5.01, 7.96], [4.2, 7.64, 8.58], [2.85, 5.47, 7.97], [6.77, 4.34, 2.79], [8.78, 3.17, 9.26], [4.55, 10.13, 8.51], [9.55, 8.53, 5.5], [0.42, 1.54, 9.42], [1.49, 7.1, 9.03], [3.45, 0.49, 6.28], [3.59, 5.91, 0.05], [7.08, 4.93, 5.44], [5.49, 0.69, 2.44], [0.44, 0.06, 3.55], [1.31, 6.81, 6.28], [5.29, 4.41, 0.91], [7.52, 6.52, 3.5], [8.7, 8.31, 0.47], [4.07, 2.68, 5.41], [8.01, 0.32, 6.44], [10.05, 1.83, 1.7], [0.66, 7.66, 1.07], [5.91, 6.05, 9.34], [9.47, 5.83, 9.98], [6.01, 3.42, 8.79], [8.87, 4.07, 1.36], [7.37, 6.28, 1.16], [2.67, 3.2, 3.65], [6.59, 8.48, 1.96], [8.9, 4.18, 3.84], [9.15, 6.76, 7.26], [4.7, 8.8, 3.36], [7.95, 0.28, 2.33], [8.65, 0.58, 10.23], [5.17, 5.38, 7.12], [5.25, 6.38, 2.6], [3.2, 5.07, 5.35], [3.23, 5.21, 2.6], [4.8, 2.91, 2.76], [3.04, 7.65, 1.73], [6.54, 7.32, 7.35], [9.56, 6.15, 4.86], [0.75, 4.06, 5.15], [3.14, 7.25, 4.29], [9.51, 1.97, 5.18], [6.72, 1.06, 8.77], [1.78, 9.24, 5.46], [2.93, 3.42, 1.0], [2.02, 3.31, 8.87], [0.15, 2.76, 7.26], [1.9, 10.03, 1.5], [0.2, 0.2, 7.06], [7.0, 2.4, 0.84], [2.38, 9.14, 7.82], [4.41, 9.53, 0.67], [5.75, 1.12, 6.48], [2.74, 0.83, 9.75], [0.47, 9.46, 9.58], [7.12, 1.51, 4.41], [3.18, 0.79, 3.73], [4.86, 1.83, 0.1], [4.08, 2.13, 7.96], [4.77, 8.85, 6.08], [9.63, 6.14, 2.24], [0.81, 4.14, 2.46], [7.85, 2.76, 6.84], [0.42, 5.02, 8.07], [8.96, 8.4, 2.93]], "P": [[0.74, 2.25, 3.59], [5.82, 3.33, 6.58], [8.91, 1.25, 8.16], [3.55, 7.03, 6.53], [8.77, 10.28, 4.44], [9.99, 9.9, 1.41], [7.91, 7.07, 9.1], [5.02, 4.63, 4.19], [6.42, 9.48, 7.42], [0.3, 8.36, 7.53], [4.0, 3.98, 9.37], [9.19, 4.46, 6.35], [5.15, 0.36, 4.59], [2.43, 9.08, 3.36], [0.42, 3.42, 0.23], [3.42, 1.36, 1.66], [5.11, 7.39, 0.64], [8.14, 2.45, 2.71], [1.45, 5.7, 3.92], [6.52, 0.16, 0.53], [7.69, 7.25, 5.54], [2.35, 3.59, 6.68], [7.32, 4.48, 10.2], [2.55, 8.74, 10.07], [1.97, 1.22, 7.78]]}}, "density": {"method": "The volume that VASP's r²SCAN gave after the learned potential's quench.", "known_error": "Against 31 measured amorphous metals it was 3% high on average, and its root-mean-square error in a change was 9%.", "g_per_cm3": 7.93}}